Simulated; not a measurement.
{"formula": "MgRh5Zn4", "space_group": "P4/mmm", "property": "relaxed structure and formation energy", "method": {"name": "r²SCAN", "program": "dft", "known_error": "On alloys and other crystals with few anions or none in our tests, it missed measured formation enthalpies by 0.05 eV per atom and volumes by 1.5% on average. Its competing phases and elements may have used any of our builds. Put on one zero, their energies agreed within 0.13 meV per atom in nine of ten, but about one magnetic run in fifty ended in another state."}, "notes": ["A learned potential took the relaxation's first steps, and DFT finished it. No distortion of lower symmetry was looked for, except any that an order of spins or orbitals brings, so the crystal may be unstable against one.", "The hull is built from a list of measured and predicted phases of these elements, in the same method. Most of those were relaxed by a learned potential and then loosely by DFT, which in a few left the potential's cell as it was.", "In our tests the cohesive energies of 22 transition metals missed by 0.4 eV per atom on average, and a compound carries its elements' errors in proportion.", "The states at the Fermi level are averaged over about 0.1 eV.", "A label such as Rh1 counts that element's sites, in the structure's order.", "The formation energy is relative to hcp Mg, fcc Rh and hcp Zn.", "Our list of phases has no other structure of this formula, so none was compared."], "values": {"formation_energy_eV_per_atom": -0.441, "energy_above_hull_meV_per_atom": 5, "cohesive_energy_eV_per_atom": 3.92, "band_gap_eV": 0.0, "states_at_fermi_level_per_eV_per_atom": 0.49, "unenhanced_sommerfeld_coefficient_mJ_per_K2_per_mol_of_atoms": 1.16, "density_g_per_cm3": 9.79, "volume_Å3_per_atom": 13.58, "magnetic_order": "none", "dimensions_of_bonding": 3, "is_polar": false, "nearest_neighbours_Å": {"Rh–Zn": 2.58, "Mg–Rh": 2.67}, "neighbours": {"Mg": "8 Rh at 2.67 Å, 4 Mg at 3.01 Å and 2 Zn at 3.06 Å", "Rh1": "8 Zn at 2.59 Å and 6 Rh (2 at 2.96 and 4 at 3.01 Å)", "Rh2": "4 Zn at 2.58 Å, 4 Mg at 2.67 Å and 5 Rh (1 at 2.94 and 4 at 3.01 Å)", "Rh3": "8 Zn at 2.59 Å and 6 Rh (1 at 2.94, 1 at 2.96 and 4 at 3.01 Å)", "Zn1": "8 Rh (4 at 2.58 and 4 at 2.59 Å), 5 Zn (1 at 2.96 and 4 at 3.01 Å) and 1 Mg at 3.06 Å", "Zn2": "8 Rh at 2.59 Å and 6 Zn (2 at 2.96 and 4 at 3.01 Å)"}, "lowest_mixture_of_other_formulas": [{"formula": "MgRh6Zn5", "space_group": "Immm", "share_of_atoms": 0.9, "formation_energy_eV_per_atom": -0.445, "structure_is_from": "Alexandria"}, {"formula": "MgRh2Zn", "space_group": "P4/mmm", "share_of_atoms": 0.1, "formation_energy_eV_per_atom": -0.457, "structure_is_from": "OQMD"}], "energy_above_that_mixture_meV_per_atom": 5}, "structure": {"cell": {"a": 3.009, "c": 15.001}, "sites": [["Mg", "1a", 0, 0, 0], ["Rh", "1d", 0.5, 0.5, 0.5], ["Rh", "2h", 0.5, 0.5, 0.1072], ["Rh", "2h", 0.5, 0.5, 0.3029], ["Zn", "2g", 0, 0, 0.2043], ["Zn", "2g", 0, 0, 0.4015]], "relaxed_in": "r²SCAN", "before_relaxation": {"source": "a calculated one from the Alexandria database", "space_group": "P4/mmm", "cell": {"a": 3.05, "c": 15.136}, "sites": [["Mg", "1a", 0, 0, 0], ["Rh", "1d", 0.5, 0.5, 0.5], ["Rh", "2h", 0.5, 0.5, 0.1066], ["Rh", "2h", 0.5, 0.5, 0.3023], ["Zn", "2g", 0, 0, 0.2038], ["Zn", "2g", 0, 0, 0.4011]]}}, "notes_on_the_results": {"notes": ["The relaxed crystal is itself among the listed phases, one from Alexandria.", "No lower state came from starting with parallel or opposed spins."]}, "run_times": {"relaxation_and_ground_state": ["The learned potential PET-MAD, first guess at the structure, which DFT may not use (10 atoms): 18 s on 4 vCPUs (AMD EPYC).", "r²SCAN single point, 13 runs: from 9 s (10 atoms, 256 k-points, light settings) to 22 s (20 atoms, 128 k-points, spin-polarised, light settings) on 4 vCPUs (AMD EPYC), summing to 3.3 min.", "r²SCAN relaxation (10 atoms, 288 k-points, 4 steps): 18 s on 4 vCPUs (AMD EPYC).", "r²SCAN single point with band energies (10 atoms, 324 k-points, bands at 169 k-points): 8 s on 16 vCPUs (AMD EPYC).", "Together these used 18 vCPU-minutes."]}}